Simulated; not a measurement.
{"molecule": "SiMe(OEt)", "what": "The cross section and rate for the ionisation of ethoxo(methyl)silicon by electrons, with its polarisability, in the gas", "formula": "C3H8OSi", "ligands": {"Me": "methyl", "OEt": "ethoxo"}, "about": "Each species is calculated as one molecule in vacuum, in its lowest form found. Molecules are chosen to fill series, and some have never been made.", "series": ["The ions of MMe(OEt), in the gas", "The ions of Si(OEt)X, in the gas", "The ions of SiMeX, in the gas", "The ions of SiMeₙ(OEt), in the gas", "The ions of SiMe₂₋ₙ(OEt)ₙ, in the gas", "The ions of SiMe(OEt)ₙ, in the gas"], "method": {"structure": "The lowest form found of the neutral, a singlet, from starts that the learned potential OrbMol-v2 proposed. It was relaxed in ωB97X-D3(BJ), in PySCF.", "cross_section": "The binary-encounter-Bethe (BEB) model of Kim and Rudd (Phys. Rev. A 50, 3954), a formula with no fitted constant, on the binding and kinetic energies of Hartree–Fock orbitals from PySCF 2.15.1. Those are in def2-TZVP. The level with the largest share (96%) of the orbital that ωB97X-D3(BJ)'s ion lacks is moved to ωB97M-V's vertical ionisation energy, as is any that lies above that, and the others keep Hartree–Fock's energies, which are often too deep. The rates depend strongly on those levels, so they're rougher than the peak. It's the total over all the ions that a collision gives, but leaves out excitation followed by autoionisation. Orbitals of like energies are listed together. Atoms beyond Ne have that basis uncontracted, and SBKJC core potentials, after Huo and Kim (Chem. Phys. Lett. 319, 576). Ionisation from those cores is left out.", "on_G₀W₀'s_levels": "The same sum, on ωB97X-D3(BJ)'s orbitals in that basis, with their binding energies from PySCF's G₀W₀ (density-fitted, by analytic continuation), and with no level moved. Each estimates a band of the photoelectron spectrum, without spin–orbit coupling, though beyond about 20 eV a real band often breaks up into satellites. Levels that DFT puts deeper than 40 eV only keep DFT's energies, and are marked so. A level's make-up is Löwdin's, in the free atoms' orbitals.", "dipole_and_polarisability": "ωB97M-V without its VV10 term, in PySCF, with all electrons in x2c-TZVPPall and diffuse functions. The polarisability is the electronic part alone, from the dipole in small static fields."}, "checks_against_measurements": ["On 13 measured peak cross sections of main-group molecules (etchants, CO2 and halides of Si, Ga, Ge and Sn), BEB on Hartree–Fock's levels is off by a mean of 1.54 Å² (20.6%), and it misses the limits that were set beforehand (20% in values, 50% in their differences, and 85% of those with the right sign). Its mean signed error is -9.8%, and its largest is 3.71 Å². Its differences between related molecules are 38% off, and 10 of the 11 that are clearly not zero have the right sign. On those 13, BEB on G₀W₀'s levels is off by 22.7%, and misses the limits too. On 7 more (alcohols, oxides of nitrogen and C2H2), which are too few to judge, the two are off by 12.5% and 20.6%, or 16.1% and 19.5% with a rough value for SiMe4.", "The rates, and the cross sections away from the peak, aren't checked.", "On 240 measured photoelectron bands up to 20 eV, of 50 small closed-shell molecules with no metal (matched in order), G₀W₀ is off by a mean of 0.24 eV (1.6%) and at most 1.0 eV, which passes the limit of 3% that was set beforehand. On 58 measured first bands of closed shells, many with heavy atoms, G₀W₀ is off by a mean of 0.15 eV (1.3%) and at most 0.5 eV, which passes the limit of 3% that was set beforehand. Radicals' aren't checked.", "On 16 measured polarisabilities (of hydrides, halides, three metallocenes and OsO4), ωB97M-V is off by a mean of 0.31 Å³ (3.6%), which passes the limit of 6% that was set beforehand, as do its trends. It had no case like this one, so this counts as unchecked."], "vertical_ionisation_energy_eV": {"ωB97M-V": 8.3, "PBE0-D3(BJ)": 8.13, "r²SCAN-D4": 8.02, "B2GP-PLYP-D3(BJ)": 8.2, "CCSD(T)": 8.36}, "Hartree–Fock_orbitals_[binding_eV,kinetic_eV,electrons]": [[8.5, 20.1, 2, "moved to the ionisation energy"], [12.4, 48.0, 2], [12.8, 40.0, 2], [13.6, 32.3, 2], [14.5, 31.7, 2], [14.8, 26.4, 4], [15.3, 29.7, 2], [16.1, 40.1, 2], [17.6, 33.3, 2], [19.1, 37.2, 2], [22.9, 38.8, 2], [25.4, 31.9, 2], [27.6, 38.7, 2], [36.8, 68.5, 2], [305.7, 435.9, 6], [559.3, 794.4, 2]], "BEB_cross_section_Å²": {"10 eV": 0.468, "12 eV": 0.986, "15 eV": 2.04, "20 eV": 4.87, "30 eV": 9.01, "50 eV": 12.4, "70 eV": 13.1, "100 eV": 12.7, "200 eV": 9.99, "500 eV": 5.84, "1000 eV": 3.53}, "its_peak": {"eV": 73, "Å²": 13.1}, "BEB_rate_coefficient_for_Maxwellian_electrons_m³_per_s": {"kT = 2 eV": {"value": 5.4e-16, "with_the_methods'_highest_and_lowest_ionisation_energies": [5.2e-16, 6.4e-16]}, "kT = 3 eV": {"value": 3.4e-15, "with_the_methods'_highest_and_lowest_ionisation_energies": [3.3e-15, 3.8e-15]}, "kT = 5 eV": {"value": 1.9e-14, "with_the_methods'_highest_and_lowest_ionisation_energies": [1.9e-14, 2e-14]}, "kT = 10 eV": {"value": 9.3e-14, "with_the_methods'_highest_and_lowest_ionisation_energies": [9.2e-14, 9.6e-14]}}, "on_G₀W₀'s_levels": {"G₀W₀_levels_[binding_eV,kinetic_eV,electrons,make-up]": [[8.5, 23.3, 2, "39% Si 3p, 29% Si 3s"], [11.3, 50.3, 2, "56% O 2p, 22% C 2p"], [11.8, 43.6, 2, "36% O 2p, 31% C 2p"], [12.9, 34.3, 2, "46% C 2p, 20% H 1s"], [13.6, 33.3, 2, "47% C 2p, 31% H 1s"], [14.0, 28.9, 2, "57% C 2p, 35% H 1s"], [14.2, 26.3, 4, "53% C 2p, 30% H 1s"], [14.8, 37.7, 2, "54% C 2p, 27% O 2p"], [16.3, 31.8, 2, "52% C 2p, 21% H 1s"], [17.4, 36.1, 2, "35% O 2p, 34% C 2p"], [20.6, 40.2, 2, "33% C 2s, 30% H 1s"], [22.4, 32.6, 2, "50% C 2s, 35% H 1s"], [24.3, 39.9, 2, "51% C 2s, 25% H 1s"], [31.1, 68.5, 2, "64% O 2s"], [279.7, 435.5, 6, "99% C 1s", "DFT's"], [523.0, 793.8, 2, "100% O 1s", "DFT's"]], "BEB_cross_section_Å²": {"10 eV": 0.375, "12 eV": 0.913, "15 eV": 2.33, "20 eV": 5.57, "30 eV": 10.2, "50 eV": 13.7, "70 eV": 14.4, "100 eV": 13.9, "200 eV": 10.9, "500 eV": 6.34, "1000 eV": 3.83}, "its_peak": {"eV": 71, "Å²": 14.4}, "BEB_rate_coefficient_for_Maxwellian_electrons_m³_per_s": {"kT = 2 eV": 5.2e-16, "kT = 3 eV": 3.6e-15, "kT = 5 eV": 2.1e-14, "kT = 10 eV": 1e-13}, "agreement": "Its first level, at 8.45 eV, is 2% above ωB97M-V's vertical ionisation energy. Its peak is 10% above that on Hartree–Fock's levels, and its rate at kT = 3 eV is 5% above theirs."}, "in_ωB97M-V": {"dipole_moment_D": 0.82, "mean_polarisability_Å³": 11.5}, "atoms_in_ωB97X-D3(BJ)_Å": "Si 0.000 0.000 0.000; C 1.407 0.570 1.125; H 2.069 -0.279 1.368; H 0.992 0.938 2.080; H 2.008 1.373 0.670; C -1.277 -3.427 0.405; C -1.713 -1.989 0.623; O -0.598 -1.181 0.994; H -0.564 -3.494 -0.432; H -2.147 -4.062 0.170; H -0.789 -3.824 1.308; H -2.454 -1.926 1.437; H -2.186 -1.584 -0.291", "run_times": ["ωB97X-D3(BJ) relaxations of a neutral species, with its vibrations, and its single points in four functionals and with spin–orbit coupling, and its ions at that structure, its Hartree–Fock orbitals and its dipole in small fields, in PySCF (13 atoms): 438 s on 4 vCPUs (AMD EPYC).", "a repeat of a neutral's Hartree–Fock orbitals, in PySCF (13 atoms): 14 s on 16 vCPUs (AMD EPYC).", "ωB97X-D3(BJ) single points of a neutral and its cation, with the neutral's Hartree–Fock orbitals and G0W0 levels, in PySCF (13 atoms): 33 s on 4 vCPUs (AMD EPYC)."]}